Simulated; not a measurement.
{"material": "BiOI on GaGeTe", "family": "stacked monolayers of unlike semiconductors", "design": {"first": "GaGeTe", "second": "BiOI"}, "what": "The band offsets of one monolayer on another. The barrier for an electron is the second sheet's conduction edge less the first's, and for a hole the first's valence edge less the second's. Where a sheet's two faces are of different elements, the one named last faces the other sheet. A polar sheet's free structure may be given either way up. No sheet's stability was tested. Structures are Cartesian, in Å.", "method": "The programs are VASP 6.6.1 (our patched build r9) and our DFT code, both without spin polarisation. Each free sheet is relaxed in r²SCAN+rVV10 in VASP, within its structure type, after a rough relaxation in PBEsol. Its band edges against the vacuum are from HSE06 in VASP, plus a shift by spin–orbit coupling. Its r²SCAN edges, which are given for comparison, are also VASP's, without the coupling. For GaGeTe, the spin–orbit shift is from r²SCAN in VASP. For BiOI, the spin–orbit shift is the difference between HSE06's bands with and without the coupling, in our DFT code. That sheet's bands are then interpolated onto a finer k-mesh, with the help of r²SCAN's bands with the coupling, also from our DFT code. A slightly strained common cell gives the spacing, the binding and the dipole that joining makes, which is added to the offsets. The stack is relaxed in r²SCAN+rVV10 in VASP, with no dipole correction, and then in our DFT code, with a dipole correction, to forces of 0.03 eV/Å. Its binding and dipole are from single points in r²SCAN+rVV10 in our DFT code, with a dipole correction and without spin–orbit coupling. The common cell stands for a twisted or incommensurate stack, on which the spacing and binding depend. The sheets' mixing of states and screening of each other are left out, as are excitons, and an alloy is one ordered cell. The check against measurements used only VASP, with spin–orbit shifts from r²SCAN, so the steps in our DFT code are untested against measurement.", "check_against_measurements": {"summary": "No barrier for electrons was scored against a measurement in this family. Five between dichalcogenides of Mo, W or Pt were missed by 0.07 eV on average (Baranowski 2017, Li 2021, Catanzaro 2023, Zhao 2024, Zhang 2025). The one that was found for another sheet, from MoS₂ into BN, is converted from two measurements for holes that disagree (Xing 2020, Huberich 2026), and the calculation is 1.3 eV under their mean. The barrier for holes failed its check, mostly through doubtful measurements that it missed by up to 2.8 eV, as from WSe₂ into SnS₂ (Zribi 2019). It was 0.4 to 0.5 eV too small into BN from three dichalcogenides (Ulstrup 2019, Sushko 2020, Magorrian 2022), and 0.4 too large from MoSe₂ into PbI₂ (Xiao 2020). From WS₂ into GaS it is 0.97 eV, against 0.58 for stoichiometric GaS and 0.92 for a sulphur-poor film (Lu 2021). The least change below is a guess from those misses. No binding energy was checked.", "properties": {"barrier for electrons": {"bar": "unchecked", "least_change_taken_as_resolved": "0.6 eV"}}, "failed": {"barrier for holes": "an error in a change of 1.12 eV, against a bar of 0.35 and 1.07 for predicting no change, mostly through three doubtful measurements among nine"}}, "first": {"name": "GaGeTe", "formula": "GaGeTe", "structure_type": "a honeycomb of Ge between two of GaTe", "edges_against_the_facing_vacuum_eV": {"r2SCAN": {"valence": -5.167, "conduction": -3.912}, "HSE06": {"valence": -5.391, "conduction": -3.722}, "HSE06_with_spin_orbit_shift": {"valence": -5.299, "conduction": -3.714}}, "edges_in_this_cell's_zone": ["0.07 Å⁻¹ from Γ", "Γ"], "gap_eV": 1.585, "least_direct_gap_eV": 1.588, "vacuum_rise_from_far_to_facing_side_eV": 0.0, "before_relaxing": {"symbols": ["Ga", "Ge", "Te", "Ge", "Ga", "Te"], "cell": [[4.131088, 0.0, 0.0], [-2.065544, 3.577627, 0.0], [0.0, 0.0, 22.272338]], "positions": [[0.0, 0.0, 14.005395], [0.0, 0.0, 11.530852], [0.0, 2.385085, 15.272338], [2.065544, 1.192542, 10.741486], [2.065544, 1.192542, 8.266943], [0.0, 2.385085, 7.0]]}, "relaxed": {"symbols": ["Ga", "Ge", "Te", "Ge", "Ga", "Te"], "cell": [[4.049257, 0.0, 0.0], [-2.024629, 3.50676, 0.0], [0.0, 0.0, 22.171237]], "positions": [[0.0, 0.0, 13.910005], [0.0, 0.0, 11.484491], [0.0, 2.33784, 15.171237], [2.024629, 1.16892, 10.686745], [2.024629, 1.16892, 8.261232], [0.0, 2.33784, 7.0]]}}, "second": {"name": "BiOI", "formula": "BiOI", "structure_type": "square, like PbFCl", "edges_against_the_facing_vacuum_eV": {"r2SCAN": {"valence": -6.579, "conduction": -4.633}, "HSE06": {"valence": -6.897, "conduction": -4.55}, "HSE06_with_spin_orbit_shift": {"valence": -6.766, "conduction": -4.828}}, "edges_in_this_cell's_zone": ["0.72 Å⁻¹ from Γ", "Γ"], "gap_eV": 1.938, "least_direct_gap_eV": 2.121, "vacuum_rise_from_far_to_facing_side_eV": 0.0, "before_relaxing": {"symbols": ["I", "Bi", "O", "O", "Bi", "I"], "cell": [[3.876, 0.0, 0.0], [0.0, 3.876, 0.0], [0.0, 0.0, 19.9368]], "positions": [[0.0, 1.938, 7.0], [1.938, 0.0, 8.76], [0.0, 0.0, 9.9684], [1.938, 1.938, 9.9684], [0.0, 1.938, 11.1768], [1.938, 0.0, 12.9368]]}, "relaxed": {"symbols": ["I", "Bi", "O", "O", "Bi", "I"], "cell": [[3.985618, 0.0, 0.0], [0.0, 3.985618, 0.0], [0.0, 0.0, 20.15676]], "positions": [[0.0, 1.992809, 7.0], [1.992809, 0.0, 8.855105], [0.0, 0.0, 10.07838], [1.992809, 1.992809, 10.07838], [0.0, 1.992809, 11.301655], [1.992809, 0.0, 13.15676]]}}, "alignment": "type II, with electrons in BiOI and holes in GaGeTe, 0.46 eV apart", "barriers_from_first_into_second_eV": {"electron": -1.129, "hole": 1.483}, "stack": {"principal_strains": [[0.0211, -0.0078], [0.008, -0.0199]], "spacing_A": 3.803, "rigid_binding_meV_per_A2": 11.81, "rise_of_second_sheet_by_the_dipole_eV": -0.015, "before_relaxing": {"symbols": ["Ga", "Ge", "Te", "Ge", "Ga", "Te", "Ga", "Ge", "Te", "Ge", "Ga", "Te", "Ga", "Ge", "Te", "Ge", "Ga", "Te", "Ga", "Ge", "Te", "Ge", "Ga", "Te", "Ga", "Ge", "Te", "Ge", "Ga", "Te", "Ga", "Ge", "Te", "Ge", "Ga", "Te", "Ga", "Ge", "Te", "Ge", "Ga", "Te", "Ga", "Ge", "Te", "Ge", "Ga", "Te", "Ga", "Ge", "Te", "Ge", "Ga", "Te", "Ga", "Ge", "Te", "Ge", "Ga", "Te", "Ga", "Ge", "Te", "Ge", "Ga", "Te", "Ga", "Ge", "Te", "Ge", "Ga", "Te", "I", "Bi", "O", "O", "Bi", "I", "I", "Bi", "O", "O", "Bi", "I", "I", "Bi", "O", "O", "Bi", "I", "I", "Bi", "O", "O", "Bi", "I", "I", "Bi", "O", "O", "Bi", "I", "I", "Bi", "O", "O", "Bi", "I", "I", "Bi", "O", "O", "Bi", "I", "I", "Bi", "O", "O", "Bi", "I", "I", "Bi", "O", "O", "Bi", "I", "I", "Bi", "O", "O", "Bi", "I", "I", "Bi", "O", "O", "Bi", "I"], "cell": [[12.3778, 0.0, 0.0], [-3.912041, 13.947279, 0.0], [0.0, 0.0, 31.954997]], "positions": [[6.349319, 10.460459, 13.910005], [6.349319, 10.460459, 11.484491], [6.31367, 8.135913, 15.171237], [4.268527, 9.298186, 10.686745], [4.268527, 9.298186, 8.261232], [6.31367, 8.135913, 7.0], [8.358812, 6.973639, 13.910005], [8.358812, 6.973639, 11.484491], [8.323163, 4.649093, 15.171237], [6.278021, 5.811366, 10.686745], [6.278021, 5.811366, 8.261232], [8.323163, 4.649093, 7.0], [10.368306, 3.48682, 13.910005], [10.368306, 3.48682, 11.484491], [10.332657, 1.162273, 15.171237], [8.287514, 2.324546, 10.686745], [8.287514, 2.324546, 8.261232], [10.332657, 1.162273, 7.0], [2.223386, 10.460459, 13.910005], [2.223386, 10.460459, 11.484491], [2.187737, 8.135913, 15.171237], [0.142594, 9.298186, 10.686745], [0.142594, 9.298186, 8.261232], [2.187737, 8.135913, 7.0], [4.232879, 6.973639, 13.910005], [4.232879, 6.973639, 11.484491], [4.19723, 4.649093, 15.171237], [2.152088, 5.811366, 10.686745], [2.152088, 5.811366, 8.261232], [4.19723, 4.649093, 7.0], [6.242373, 3.48682, 13.910005], [6.242373, 3.48682, 11.484491], [6.206724, 1.162273, 15.171237], [4.161581, 2.324546, 10.686745], [4.161581, 2.324546, 8.261232], [6.206724, 1.162273, 7.0], [8.251866, 0.0, 13.910005], [8.251866, 0.0, 11.484491], [4.304176, 11.622732, 15.171237], [2.259034, 12.785006, 10.686745], [2.259034, 12.785006, 8.261232], [4.304176, 11.622732, 7.0], [-1.902548, 10.460459, 13.910005], [-1.902548, 10.460459, 11.484491], [-1.938197, 8.135913, 15.171237], [8.39446, 9.298186, 10.686745], [8.39446, 9.298186, 8.261232], [-1.938197, 8.135913, 7.0], [0.106946, 6.973639, 13.910005], [0.106946, 6.973639, 11.484491], [0.071297, 4.649093, 15.171237], [10.403954, 5.811366, 10.686745], [10.403954, 5.811366, 8.261232], [0.071297, 4.649093, 7.0], [2.11644, 3.48682, 13.910005], [2.11644, 3.48682, 11.484491], [2.080791, 1.162273, 15.171237], [0.035648, 2.324546, 10.686745], [0.035648, 2.324546, 8.261232], [2.080791, 1.162273, 7.0], [4.125933, 0.0, 13.910005], [4.125933, 0.0, 11.484491], [0.178243, 11.622732, 15.171237], [-1.8669, 12.785006, 10.686745], [-1.8669, 12.785006, 8.261232], [0.178243, 11.622732, 7.0], [0.0, 0.0, 13.910005], [0.0, 0.0, 11.484491], [8.430109, 11.622732, 15.171237], [6.384967, 12.785006, 10.686745], [6.384967, 12.785006, 8.261232], [8.430109, 11.622732, 7.0], [9.54819, 3.339836, 24.954997], [8.274283, 5.875705, 23.099892], [10.139985, 5.241738, 21.876617], [7.682489, 3.973803, 21.876617], [9.54819, 3.339836, 20.653342], [8.274283, 5.875705, 18.798237], [4.45256, 13.483312, 24.954997], [7.090694, 2.071902, 23.099892], [8.956396, 1.437934, 21.876617], [6.4989, 0.17, 21.876617], [4.45256, 13.483312, 20.653342], [7.090694, 2.071902, 18.798237], [7.000375, 8.411574, 24.954997], [5.726468, 10.947443, 23.099892], [7.59217, 10.313476, 21.876617], [5.134674, 9.045541, 21.876617], [7.000375, 8.411574, 20.653342], [5.726468, 10.947443, 18.798237], [5.816787, 4.607771, 24.954997], [4.542879, 7.143639, 23.099892], [6.408581, 6.509672, 21.876617], [3.951085, 5.241738, 21.876617], [5.816787, 4.607771, 20.653342], [4.542879, 7.143639, 18.798237], [4.633198, 0.803967, 24.954997], [3.359291, 3.339836, 23.099892], [5.224992, 2.705869, 21.876617], [2.767496, 1.437934, 21.876617], [4.633198, 0.803967, 20.653342], [3.359291, 3.339836, 18.798237], [3.268972, 9.679508, 24.954997], [1.995064, 12.215377, 23.099892], [3.860766, 11.58141, 21.876617], [1.40327, 10.313476, 21.876617], [3.268972, 9.679508, 20.653342], [1.995064, 12.215377, 18.798237], [2.085383, 5.875705, 24.954997], [0.811476, 8.411574, 23.099892], [2.677177, 7.777607, 21.876617], [0.219681, 6.509672, 21.876617], [2.085383, 5.875705, 20.653342], [0.811476, 8.411574, 18.798237], [0.901794, 2.071902, 24.954997], [-0.372113, 4.607771, 23.099892], [1.493589, 3.973803, 21.876617], [11.413892, 2.705869, 21.876617], [0.901794, 2.071902, 20.653342], [-0.372113, 4.607771, 18.798237], [8.183964, 12.215377, 24.954997], [10.822098, 0.803967, 23.099892], [0.31, 0.17, 21.876617], [6.318262, 12.849344, 21.876617], [8.183964, 12.215377, 20.653342], [10.822098, 0.803967, 18.798237], [-0.462432, 10.947443, 24.954997], [-1.736339, 13.483312, 23.099892], [0.129362, 12.849344, 21.876617], [-2.328134, 11.58141, 21.876617], [-0.462432, 10.947443, 20.653342], [-1.736339, 13.483312, 18.798237], [-1.646021, 7.143639, 24.954997], [9.457872, 9.679508, 23.099892], [-1.054226, 9.045541, 21.876617], [8.866077, 7.777607, 21.876617], [-1.646021, 7.143639, 20.653342], [9.457872, 9.679508, 18.798237]]}, "relaxed": {"symbols": ["Ga", "Ge", "Te", "Ge", "Ga", "Te", "Ga", "Ge", "Te", "Ge", "Ga", "Te", "Ga", "Ge", "Te", "Ge", "Ga", "Te", "Ga", "Ge", "Te", "Ge", "Ga", "Te", "Ga", "Ge", "Te", "Ge", "Ga", "Te", "Ga", "Ge", "Te", "Ge", "Ga", "Te", "Ga", "Ge", "Te", "Ge", "Ga", "Te", "Ga", "Ge", "Te", "Ge", "Ga", "Te", "Ga", "Ge", "Te", "Ge", "Ga", "Te", "Ga", "Ge", "Te", "Ge", "Ga", "Te", "Ga", "Ge", "Te", "Ge", "Ga", "Te", "Ga", "Ge", "Te", "Ge", "Ga", "Te", "I", "Bi", "O", "O", "Bi", "I", "I", "Bi", "O", "O", "Bi", "I", "I", "Bi", "O", "O", "Bi", "I", "I", "Bi", "O", "O", "Bi", "I", "I", "Bi", "O", "O", "Bi", "I", "I", "Bi", "O", "O", "Bi", "I", "I", "Bi", "O", "O", "Bi", "I", "I", "Bi", "O", "O", "Bi", "I", "I", "Bi", "O", "O", "Bi", "I", "I", "Bi", "O", "O", "Bi", "I", "I", "Bi", "O", "O", "Bi", "I"], "cell": [[12.3778, 0.0, 0.0], [-3.912041, 13.947279, 0.0], [0.0, 0.0, 32.180143]], "positions": [[6.322995, 10.481185, 13.948797], [6.330726, 10.49339, 11.515976], [6.293351, 8.137805, 15.198776], [4.258688, 9.350315, 10.720241], [4.267509, 9.366156, 8.292808], [6.319731, 8.216842, 7.043762], [8.336587, 6.982142, 13.934926], [8.340905, 7.00221, 11.50462], [8.288329, 4.620655, 15.145657], [6.273058, 5.854995, 10.705947], [6.280912, 5.870792, 8.27957], [8.333467, 4.72991, 7.024329], [10.33889, 3.503628, 13.875542], [10.348198, 3.517824, 11.459424], [10.273379, 1.17054, 15.119593], [8.273619, 2.36769, 10.686095], [8.28184, 2.383751, 8.261257], [10.344105, 1.235691, 7.029969], [2.183621, 10.481539, 13.929243], [2.197244, 10.494709, 11.500474], [2.1677, 8.131722, 15.157425], [0.126086, 9.351637, 10.708119], [0.134616, 9.369017, 8.28112], [2.196615, 8.220634, 7.045484], [4.230962, 6.995377, 13.923917], [4.224776, 7.007435, 11.497912], [4.172377, 4.652501, 15.160526], [2.150123, 5.861915, 10.709383], [2.156323, 5.876018, 8.283709], [4.208096, 4.726781, 7.035003], [6.209765, 3.487437, 13.906582], [6.220973, 3.510263, 11.481692], [6.144498, 1.145776, 15.153484], [4.153391, 2.359795, 10.691777], [4.162993, 2.376385, 8.266087], [6.214933, 1.235287, 7.012748], [8.201345, 0.011359, 13.898689], [4.309908, 13.975777, 11.476619], [4.253287, 11.631905, 15.170588], [2.237812, 12.829043, 10.696534], [2.248273, 12.846694, 8.2696], [4.310964, 11.700553, 7.036171], [-1.944536, 10.46786, 13.951562], [-1.929618, 10.488117, 11.516038], [-1.964537, 8.113456, 15.187206], [8.380677, 9.34323, 10.71836], [8.39136, 9.360769, 8.289841], [-1.933237, 8.22161, 7.032131], [0.08874, 7.000487, 13.90642], [0.090535, 7.010308, 11.483965], [0.042505, 4.643757, 15.106536], [10.394555, 5.864278, 10.697968], [10.400597, 5.879703, 8.272839], [0.084348, 4.729559, 7.039099], [2.110656, 3.499861, 13.898602], [2.106993, 3.515052, 11.477229], [2.032049, 1.17536, 15.170617], [0.03115, 2.36673, 10.699244], [0.038473, 2.381061, 8.273711], [2.088932, 1.232549, 7.025169], [4.073558, -0.00021, 13.923496], [0.183115, 13.969675, 11.494179], [0.124634, 11.611978, 15.194903], [-1.884032, 12.82206, 10.704222], [-1.872133, 12.840011, 8.276526], [0.180579, 11.700819, 7.020911], [-0.029546, 0.012182, 13.923071], [8.445668, 13.974717, 11.495319], [8.386085, 11.634352, 15.208267], [6.372333, 12.828858, 10.710323], [6.381805, 12.844635, 8.282938], [8.433103, 11.696374, 7.034124], [9.562843, 3.29883, 25.158603], [8.288773, 5.838519, 23.295343], [10.1535, 5.204304, 22.067928], [7.693833, 3.939803, 22.072895], [9.564096, 3.30027, 20.846049], [8.288592, 5.867507, 18.976953], [4.46798, 13.440609, 25.154978], [7.105707, 2.03037, 23.292156], [8.973375, 1.397585, 22.061051], [6.517998, 0.130087, 22.064763], [4.469095, 13.441939, 20.834329], [7.133936, 2.056264, 18.966263], [7.013094, 8.372102, 25.158649], [5.744598, 10.907504, 23.288808], [7.608512, 10.272085, 22.056604], [5.145609, 9.006407, 22.063509], [7.018426, 8.371598, 20.827839], [5.757762, 10.899345, 18.956643], [5.831425, 4.568074, 25.157005], [4.56057, 7.106604, 23.289025], [6.420765, 6.470996, 22.052054], [3.966804, 5.200007, 22.066408], [5.83378, 4.568262, 20.833324], [4.540741, 7.095823, 18.943427], [4.654295, 0.762043, 25.155954], [3.378439, 3.298727, 23.292957], [5.242519, 2.665716, 22.049549], [2.792688, 1.390495, 22.070157], [4.648714, 0.762693, 20.830044], [3.365087, 3.277839, 18.957695], [3.285698, 9.638645, 25.153541], [2.011052, 12.172556, 23.286605], [3.878481, 11.540067, 22.046173], [1.424277, 10.271786, 22.062996], [3.286476, 9.639566, 20.826953], [2.028201, 12.182238, 18.943845], [2.104316, 5.83587, 25.156213], [0.828574, 8.371723, 23.289342], [2.693572, 7.735924, 22.047504], [0.238368, 6.468482, 22.073472], [2.104331, 5.835261, 20.836433], [0.801837, 8.370302, 18.966742], [0.922456, 2.029441, 25.159131], [-0.35455, 4.567946, 23.297065], [1.513661, 3.929975, 22.060752], [11.432749, 2.662646, 22.080006], [0.921206, 2.029595, 20.842203], [-0.373743, 4.559327, 19.007692], [8.201279, 12.172496, 25.159707], [10.840222, 0.761738, 23.295426], [0.332654, 0.124619, 22.063702], [6.33418, 12.806961, 22.070624], [8.202559, 12.173139, 20.831852], [10.860919, 0.750523, 18.999969], [-0.440195, 10.906918, 25.157374], [-1.717601, 13.438648, 23.293188], [0.150512, 12.808234, 22.048701], [-2.305743, 11.537404, 22.069843], [-0.44782, 10.906899, 20.827162], [-1.71182, 13.42179, 18.959392], [-1.628133, 7.104766, 25.159169], [9.474144, 9.63994, 23.293039], [-1.0381, 9.007087, 22.05759], [8.877715, 7.742623, 22.072327], [-1.630339, 7.105186, 20.838476], [9.469931, 9.647958, 18.964574]]}}, "run_times": ["HSE06 bands of a free sheet in our DFT code, on 12×12 k-points (6 atoms): 47 s on 16 vCPUs (AMD EPYC).", "HSE06 bands of a free sheet with spin–orbit coupling in our DFT code, on 12×12 k-points (6 atoms): 1,069 s on 16 vCPUs (AMD EPYC).", "r²SCAN bands of a free sheet with spin–orbit coupling in our DFT code, on 24×24 k-points (6 atoms): 34 s on 16 vCPUs (AMD EPYC).", "relaxation in r²SCAN+rVV10, in our DFT code (138 atoms): 341 s on 16 vCPUs (Intel Xeon).", "single point in r²SCAN+rVV10, in our DFT code, 3 runs (66 to 138 atoms): 51 to 170 s each on 16 vCPUs (AMD EPYC, Intel Xeon)."]}